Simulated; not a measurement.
{"formula": "Ag2SnGeS4", "space_group": "Pmn2_1", "property": "lattice thermal conductivity", "of": {"temperature_K": 300}, "method": {"name": "the phonons' Boltzmann equation with three-phonon, four-phonon and isotope scattering, and wave-like tunnelling between branches, on forces from r²SCAN", "program": "The DFT code, phono3py 4.13 and FourPhonon 1.3, with our own scripts for the force constants", "known_error": "In our test of r²SCAN near 300 K on 7 crystals with such strongly damped phonons, it was typically a factor of 1.4 from the measured value, and mostly too low."}, "notes": ["The crystal is taken as perfectly ordered, and any mixing of its elements on one kind of site, as in a solid solution, would usually lower the conductivity, and greatly if their masses differ widely.", "The conductivity is a mean over directions, for the perfect lattice as it is at 0 K, whether or not that survives to this temperature.", "The force constants were fitted to the forces in 86 randomly displaced supercells, with Born charges found by perturbation theory with r²SCAN.", "The strongest bonds set the cubic forces' share, which says little of a loosely held atom.", "The carriers' medians are weighted by the heat that each mode carries, and that of the free path needn't be the product of the other two. These medians follow whichever modes still carry the heat, so more scattering can raise them.", "Branches are counted from the lowest at each wavevector.", "The phonons' mesh has 405 wavevectors, and a listed mode's share of the heat is that of all its equivalent wavevectors together. The modes nearest Γ also stand for the longer waves that the mesh misses, so their shares, and those of the lowest frequencies, depend on the mesh. The four-phonon rates are sampled at random, so the lifetime and share of a mode that is scattered mostly that way can be far off.", "Tunnelling between branches is in the conductivity, and is left out of the shares of the heat and of the medians.", "Wavevectors q are in the reciprocal axes of the conventional cell.", "The values leave out spin–orbit coupling.", "The remaining notes are on the crystal's structure and ground state.", "r²SCAN puts Cu's and Ag's filled d levels too high, so such a compound's gap is typically 0.6 to 1.1 eV too narrow, and can close."], "caution": "Some of these results are doubtful; see the notes after them.", "values": {"conductivity_W_per_m_K": 0.8, "conductivity_by_axis_W_per_m_K": {"a": 0.88, "b": 0.63, "c": 0.89}, "isotopically_pure_conductivity_W_per_m_K": 0.8, "conductivity_in_100_nm_grains_W_per_m_K": 0.6, "conductivity_by_axis_within_one_100_nm_grain_W_per_m_K": {"a": 0.69, "b": 0.45, "c": 0.64}, "frequency_below_which_heat_is_carried_in_100_nm_grains_cm-1": {"50%": 25, "90%": 127}, "percent_of_heat_by_the_lowest_three_branches_in_100_nm_grains": 71, "lattice_thermal_diffusivity_mm2_per_s": 0.49, "isochoric_heat_capacity_MJ_per_m3_K": 1.64, "heat_carriers": {"median_free_path_nm": 33, "median_speed_km_per_s": 1.7, "median_lifetime_ps": 18, "percent_of_heat_capacity_that_carries_half_the_heat": 0.3}, "frequency_below_which_heat_is_carried_cm-1": {"50%": 22, "90%": 73}, "percent_of_heat_by_frequency_cm-1": {"0 to 20": 41, "20 to 40": 42, "40 to 60": 5, "60 to 80": 3, "80 to 100": 2, "100 to 120": 0, "120 to 140": 2, "140 to 160": 1, "over 160": 5}, "percent_of_heat_by_branch": {"1": 24, "2": 34, "3": 22, "4": 2, "5": 1, "6": 1, "7 to 48": 16}, "modes_that_carry_the_most_heat": [{"branch": 3, "at": "q = (0, 1/9, 0)", "equivalent_wavevectors": 2, "frequency_cm-1": 20, "speed_km_per_s": 3.3, "lifetime_ps": 45, "percent_of_heat": 6.4}, {"branch": 3, "at": "q = (0, 0, 1/9)", "equivalent_wavevectors": 2, "frequency_cm-1": 23, "speed_km_per_s": 3.5, "lifetime_ps": 33, "percent_of_heat": 5.8}, {"branch": 2, "at": "q = (1/5, 0, 0)", "equivalent_wavevectors": 2, "frequency_cm-1": 15, "speed_km_per_s": 1.9, "lifetime_ps": 76, "percent_of_heat": 5.2}, {"branch": 2, "at": "q = (0, 0, 1/9)", "equivalent_wavevectors": 2, "frequency_cm-1": 10, "speed_km_per_s": 1.7, "lifetime_ps": 100, "percent_of_heat": 4.1}, {"branch": 2, "at": "q = (1/5, 1/9, 1/9)", "equivalent_wavevectors": 8, "frequency_cm-1": 20, "speed_km_per_s": 1.8, "lifetime_ps": 25, "percent_of_heat": 3.9}, {"branch": 3, "at": "q = (0, 1/9, 1/9)", "equivalent_wavevectors": 4, "frequency_cm-1": 24, "speed_km_per_s": 2.8, "lifetime_ps": 18, "percent_of_heat": 3.5}, {"branch": 2, "at": "q = (0, 1/9, 1/9)", "equivalent_wavevectors": 4, "frequency_cm-1": 17, "speed_km_per_s": 2.1, "lifetime_ps": 31, "percent_of_heat": 3.3}, {"branch": 1, "at": "q = (1/5, 1/9, 0)", "equivalent_wavevectors": 4, "frequency_cm-1": 16, "speed_km_per_s": 1.7, "lifetime_ps": 37, "percent_of_heat": 3.1}], "heat_capacity_weighted_anharmonic_linewidth_percent_of_frequency": 6.0, "cubic_forces_at_classical_thermal_displacements_percent_of_harmonic": 23, "four_phonon_percent_of_heat_carrying_phonons_scattering": 20, "tunnelling_percent_of_conductivity": 18}, "structure": {"cell": {"a": 9.177, "b": 6.549, "c": 6.229}, "sites": [["Ag", "4b", 0.2464, 0.2007, 0], ["Sn", "2a", 0, 0.7357, 0.0324], ["Ge", "2a", 0, 0.3385, 0.4964], ["S", "2a", 0, 0.347, 0.1324], ["S", "2a", 0, 0.663, 0.6123], ["S", "4b", 0.2037, 0.1863, 0.5945]], "relaxed_in": "r²SCAN", "starting_structure": "a calculated one from the Alexandria database"}, "ground_state": {"method": "r²SCAN", "program": "dft", "energy_above_hull_meV_per_atom": 11, "magnetic_order": "none"}, "notes_on_the_results": {"notes": ["The conductivity would be 22% higher without four-phonon scattering, and unchanged in the relaxation-time approximation.", "Our own correction for the longest sound waves, which phono3py's mesh samples poorly, gives 16% of the conductivity.", "The grains' walls are taken to scatter every phonon. The conductivity in grains includes 0.15 W/(m K) of tunnelling, which was calculated again with the walls' scattering added to the modes' widths. The values by axis within one grain include tunnelling.", "Tunnelling isn't calculated again for the mean values without four-phonon scattering and with one isotope of each element, but is held at 0.15 W/(m K).", "By the fitted force constants, the lowest optical mode at Γ is 35 cm⁻¹, with 86% of its kinetic energy on Ag and 14% on S; and the lowest mode of the waves that double the cell, at q = (0, 1/2, 0), is 24 cm⁻¹, moving the atoms mostly along c, with 38% of its kinetic energy on Ag, 30% on Sn, 21% on S and 11% on Ge. Under 40 cm⁻¹ the fit can be off by tens of cm⁻¹, and can hide a weak instability. A mode can be low because its atoms are heavy, so these shares needn't show which atom is held most loosely.", "At 300 K its phonons are strongly damped. Heat then also shifts their frequencies, which is left out, and can change the value by a third or more.", "A separate calculation of its harmonic spectrum, by frozen waves, found no imaginary mode at its own wavevectors."]}, "run_times": {"this_property": ["Drawing of randomly displaced supercells: 2 s on 4 vCPUs (Intel Xeon).", "r²SCAN single point, 90 runs: from 12 s (48 atoms, 2×2×2 k-mesh) to 55 s (80 atoms, 12 k-points) on 16 vCPUs (AMD EPYC), summing to 48 min.", "r²SCAN DFPT permittivity and Born charges with their ground state (16 atoms, 36 k-points, 567-point k-mesh for the density and further k-points of its own for the field's response): 4.0 min on 16 vCPUs (AMD EPYC).", "phono3py and FourPhonon, phonon Boltzmann transport with three-phonon scattering and randomly sampled four-phonon processes, after a fit of force constants to given forces (16 atoms, 405 three-phonon q-points): 4.6 min on 16 vCPUs (AMD EPYC).", "Together these used 15 vCPU-hours."]}}